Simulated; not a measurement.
{"molecule": "GeOF2", "what": "The cross section and rate for the ionisation of difluorooxogermanium by electrons, with its polarisability, in the gas", "formula": "F2GeO", "about": "Each species is calculated as one molecule in vacuum, in its lowest form found. Molecules are chosen to fill series, and some have never been made.", "series": ["The ions of MOF2, in the gas", "The ions of Ge(O)X2, in the gas", "The ions of GeOFₙ, in the gas"], "method": {"structure": "The lowest form found of the neutral, a singlet, from starts that the learned potential OrbMol-v2 proposed. It was relaxed in ωB97X-D3(BJ), in PySCF.", "cross_section": "The binary-encounter-Bethe (BEB) model of Kim and Rudd (Phys. Rev. A 50, 3954), a formula with no fitted constant, on the binding and kinetic energies of Hartree–Fock orbitals from PySCF 2.15.1. Those are in def2-TZVP. The level with the largest share (99%) of the orbital that ωB97X-D3(BJ)'s ion lacks is moved to ωB97M-V's vertical ionisation energy, as is any that lies above that, and the others keep Hartree–Fock's energies, which are often too deep. The rates depend strongly on those levels, so they're rougher than the peak. It's the total over all the ions that a collision gives, but leaves out excitation followed by autoionisation. Orbitals of like energies are listed together. Atoms beyond Ne have that basis uncontracted, and SBKJC core potentials, after Huo and Kim (Chem. Phys. Lett. 319, 576). Ionisation from those cores is left out.", "on_G₀W₀'s_levels": "The same sum, on ωB97X-D3(BJ)'s orbitals in that basis, with their binding energies from PySCF's G₀W₀ (density-fitted, by analytic continuation), and with no level moved. Each estimates a band of the photoelectron spectrum, without spin–orbit coupling, though beyond about 20 eV a real band often breaks up into satellites. Levels that DFT puts deeper than 40 eV only keep DFT's energies, and are marked so. A level's make-up is Löwdin's, in the free atoms' orbitals.", "dipole_and_polarisability": "ωB97M-V without its VV10 term, in PySCF, with all electrons in x2c-TZVPPall and diffuse functions. The polarisability is the electronic part alone, from the dipole in small static fields."}, "checks_against_measurements": ["On 13 measured peak cross sections of main-group molecules (etchants, CO2 and halides of Si, Ga, Ge and Sn), BEB on Hartree–Fock's levels is off by a mean of 1.54 Å² (20.6%), and it misses the limits that were set beforehand (20% in values, 50% in their differences, and 85% of those with the right sign). Its mean signed error is -9.8%, and its largest is 3.71 Å². Its differences between related molecules are 38% off, and 10 of the 11 that are clearly not zero have the right sign. On those 13, BEB on G₀W₀'s levels is off by 22.7%, and misses the limits too. On 7 more (alcohols, oxides of nitrogen and C2H2), which are too few to judge, the two are off by 12.5% and 20.6%, or 16.1% and 19.5% with a rough value for SiMe4.", "The rates, and the cross sections away from the peak, aren't checked.", "On 240 measured photoelectron bands up to 20 eV, of 50 small closed-shell molecules with no metal (matched in order), G₀W₀ is off by a mean of 0.24 eV (1.6%) and at most 1.0 eV, which passes the limit of 3% that was set beforehand. On 58 measured first bands of closed shells, many with heavy atoms, G₀W₀ is off by a mean of 0.15 eV (1.3%) and at most 0.5 eV, which passes the limit of 3% that was set beforehand. Radicals' aren't checked.", "On 16 measured polarisabilities (of hydrides, halides, three metallocenes and OsO4), ωB97M-V is off by a mean of 0.31 Å³ (3.6%), which passes the limit of 6% that was set beforehand, as do its trends. It had no case like this one, so this counts as unchecked."], "vertical_ionisation_energy_eV": {"ωB97M-V": 11.87, "PBE0-D3(BJ)": 11.8, "r²SCAN-D4": 11.83, "B2GP-PLYP-D3(BJ)": 12.03, "CCSD(T)": 12.09}, "Hartree–Fock_orbitals_[binding_eV,kinetic_eV,electrons]": [[13.5, 53.1, 2], [13.6, 58.6, 2, "moved to the ionisation energy"], [15.3, 58.2, 2], [18.6, 85.8, 4], [19.5, 78.4, 4], [19.8, 76.8, 2], [22.2, 65.3, 2], [34.6, 72.5, 2], [44.1, 103.2, 4], [559.8, 794.7, 2], [716.8, 1013.4, 4]], "BEB_cross_section_Å²": {"12 eV": 0.00762, "15 eV": 0.264, "20 eV": 0.994, "30 eV": 2.78, "50 eV": 4.67, "70 eV": 5.44, "100 eV": 5.74, "200 eV": 5.13, "500 eV": 3.32, "1000 eV": 2.09}, "its_peak": {"eV": 104, "Å²": 5.74}, "BEB_rate_coefficient_for_Maxwellian_electrons_m³_per_s": {"kT = 2 eV": {"value": 3.7e-17, "with_the_methods'_highest_and_lowest_ionisation_energies": [3.4e-17, 3.8e-17]}, "kT = 3 eV": {"value": 4.3e-16, "with_the_methods'_highest_and_lowest_ionisation_energies": [4.1e-16, 4.4e-16]}, "kT = 5 eV": {"value": 3.9e-15, "with_the_methods'_highest_and_lowest_ionisation_energies": [3.8e-15, 3.9e-15]}, "kT = 10 eV": {"value": 2.7e-14, "with_the_methods'_highest_and_lowest_ionisation_energies": [2.6e-14, 2.7e-14]}}, "on_G₀W₀'s_levels": {"G₀W₀_levels_[binding_eV,kinetic_eV,electrons,make-up]": [[12.3, 57.6, 4, "86% O 2p"], [14.3, 65.0, 2, "63% O 2p, 21% F 2p"], [16.4, 87.2, 4, "99% F 2p"], [17.2, 76.2, 4, "88% F 2p"], [17.9, 78.2, 2, "88% F 2p"], [20.2, 64.7, 2, "66% F 2p"], [29.4, 72.8, 2, "76% O 2s"], [38.0, 103.4, 4, "88% F 2s"], [523.4, 793.9, 2, "100% O 1s", "DFT's"], [674.9, 1012.9, 4, "100% F 1s", "DFT's"]], "BEB_cross_section_Å²": {"15 eV": 0.335, "20 eV": 1.36, "30 eV": 3.39, "50 eV": 5.48, "70 eV": 6.28, "100 eV": 6.56, "200 eV": 5.79, "500 eV": 3.72, "1000 eV": 2.34}, "its_peak": {"eV": 100, "Å²": 6.56}, "BEB_rate_coefficient_for_Maxwellian_electrons_m³_per_s": {"kT = 2 eV": 4.6e-17, "kT = 3 eV": 5.5e-16, "kT = 5 eV": 4.9e-15, "kT = 10 eV": 3.3e-14}, "agreement": "Its first level, at 12.16 eV, is 3% above ωB97M-V's vertical ionisation energy. Its peak is 14% above that on Hartree–Fock's levels, and its rate at kT = 3 eV is 28% above theirs."}, "in_ωB97M-V": {"dipole_moment_D": 1.55, "mean_polarisability_Å³": 4.64}, "atoms_in_ωB97X-D3(BJ)_Å": "Ge 0.000 0.000 0.000; O -1.522 -0.546 -0.047; F 1.065 0.124 1.325; F 0.970 0.611 -1.261", "run_times": ["ωB97X-D3(BJ) relaxations of a neutral species, with its vibrations, and its single points in four functionals and with spin–orbit coupling, and its ions at that structure, its Hartree–Fock orbitals and its dipole in small fields, in PySCF (4 atoms): 243 s on 4 vCPUs (AMD EPYC).", "ωB97X-D3(BJ) single points of a neutral and its cation, with the neutral's Hartree–Fock orbitals and G0W0 levels, in PySCF (4 atoms): 40 s on 4 vCPUs (Intel Xeon)."]}